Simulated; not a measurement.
{"formula": "TlTbW2O8", "space_group": "C2/c", "property": "relaxed structure and formation energy", "method": {"name": "r²SCAN", "program": "our DFT code", "known_error": "On compounds of trivalent lanthanides with 4f in the core in our tests, it missed measured volumes by 1.5% and five formation enthalpies by 0.1 eV per atom on average. Its competing phases and elements may have used any of our builds. Put on one zero, their energies agreed within 0.13 meV per atom in nine of ten, but about one magnetic run in fifty ended in another state."}, "notes": ["The values with spin–orbit coupling rest on a further run, with no atom moved. All the others leave it out. In our tests on six compounds, our DFT code and VASP differed by 0.01 eV per atom on average in the coupling's effect on the formation energy.", "The hull is built from a list of measured and predicted phases of these elements, in the same method. Most of those were relaxed by a learned potential and then loosely by DFT, which in a few left the potential's cell as it was.", "A label such as O1 counts that element's sites, in the structure's order.", "Our list of phases has no other structure of this formula, so none was compared.", "Tb is calculated as trivalent, with its 4f electrons held in the core, so their moment and levels are left out. Its PAW file is pslibrary's, regenerated with an added f projector that was set by agreement with VASP.", "Holding 4f in the core leaves false steps in formation energy from one lanthanide to the next. In our tests against measurement, and relative to La₂O₃, the sesquioxides in plain r²SCAN are bound too weakly by 0.4 eV for each Pr, 0.25 for Nd and 0.1 for Sm, and too strongly by up to 0.1 for Tb to Er and 0.2 for Tm. Gd's and Lu's, with 4f in the valence, are 0.15 and 0.2 too weak on that scale. The steps are smaller in alloys. The energy above the hull mostly cancels these steps. A frozen 4f shell overstates the lanthanides' contraction. In our r²SCAN tests against measured cells, insulators' volumes were typically 2% too large with Pr or Nd and 1 to 2% too small with Dy to Tm, against 0.5% too large with Y, La or Lu. Tb's filled 4f level can really lie above the anions' bands, and narrow the gap greatly. Tb₂O₃'s measured optical gap is 3.8 eV (quoted by Gillen et al., arXiv:1208.0503), while in our test HSE06 gave 5.1 with Tb's 4f shell frozen.", "The gap in r²SCAN is usually too narrow, unless a real 4f level lies inside it.", "Its values with spin–orbit coupling are our DFT code's without it, plus the changes that VASP finds in r²SCAN, since our DFT code can't add it with our PAW files that hold 4f electrons in the core."], "values": {"formation_energy_eV_per_atom": -2.599, "energy_above_hull_meV_per_atom": 0, "band_gap_eV": 3.52, "gap_is_direct": false, "least_direct_gap_eV": 3.62, "density_g_per_cm3": 8.88, "volume_Å3_per_atom": 13.39, "magnetic_order_without_4f_moments": "none", "formation_energy_with_spin_orbit_eV_per_atom": -2.564, "band_gap_with_spin_orbit_eV": 3.46, "least_direct_gap_with_spin_orbit_eV": 3.55, "dimensions_of_bonding": 3, "is_polar": false, "nearest_neighbours_Å": {"W–O": 1.78, "Tb–O": 2.3, "Tl–O": 2.8}, "neighbours": {"Tl": "10 O at 2.80 to 3.15 Å [2 more O at 3.44 Å]", "Tb": "8 O (4 at 2.30, 2 at 2.36 and 2 at 2.70 Å)", "W": "6 O at 1.78 to 2.28 Å [WO₆ octahedron, uneven bonds, angles 73 to 105°]", "O1": "2 W at 1.96 and 2.11 Å, 1 Tb at 2.30 Å and 1 Tl at 3.01 Å", "O2": "1 W at 1.78 Å, 1 Tb at 2.30 Å and 1 Tl at 2.95 Å", "O3": "2 W at 1.79 and 2.28 Å (135° apart) and 2 Tl at 2.80 and 2.88 Å", "O4": "1 W at 1.83 Å, 2 Tb at 2.36 and 2.70 Å and 1 Tl at 3.15 Å"}, "shortest_distances_of_other_pairs_Å": {"W–W": 3.28, "Tb–W": 3.59, "Tl–W": 3.74, "Tl–Tb": 3.78}, "lowest_mixture_of_other_formulas": [{"formula": "Tl2W2O7", "space_group": "P2_1/c", "share_of_atoms": 0.458, "formation_energy_eV_per_atom": -1.999, "structure_is_by_analogy": true}, {"formula": "Tb2W3O12", "space_group": "C2/c", "share_of_atoms": 0.354, "formation_energy_eV_per_atom": -2.878, "structure_is_from": "the Materials Project"}, {"formula": "Tb2WO6", "space_group": "P2/c", "share_of_atoms": 0.188, "formation_energy_eV_per_atom": -3.334, "structure_is_from": "the Materials Project"}], "energy_above_that_mixture_meV_per_atom": -38}, "structure": {"cell": {"a": 10.694, "b": 10.492, "c": 7.546, "beta": 130.63}, "sites": [["Tl", "4e", 0, 0.2053, 0.25], ["Tb", "4e", 0, 0.7724, 0.25], ["W", "8f", 0.196, 0.4989, 0.7331], ["O", "8f", 0.0244, 0.3929, 0.9716], ["O", "8f", 0.1281, 0.08, 0.6908], ["O", "8f", 0.1896, 0.4276, 0.4412], ["O", "8f", 0.2276, 0.1574, 0.128]], "relaxed_in": "r²SCAN", "before_relaxation": {"source": "a calculated one from the Materials Project", "space_group": "C2/c", "cell": {"a": 10.955, "b": 10.683, "c": 7.498, "beta": 130.27}, "sites": [["Tl", "4e", 0, 0.2057, 0.25], ["Tb", "4e", 0, 0.7758, 0.25], ["W", "8f", 0.1951, 0.4948, 0.7186], ["O", "8f", 0.0203, 0.3904, 0.9675], ["O", "8f", 0.1309, 0.0855, 0.6898], ["O", "8f", 0.1871, 0.4332, 0.4408], ["O", "8f", 0.2198, 0.1566, 0.1249]]}}, "notes_on_the_results": {"notes": ["DFT reaches this structure both by itself and after a learned potential has taken the relaxation's first steps. No distortion of lower symmetry was looked for, except any that an order of spins or orbitals brings, so the crystal may be unstable against one.", "Through its 10 O, Tl shares faces with 2 Tb, edges with 2 Tl and 8 W, and corners with 2 Tb. Through its 8 O, Tb shares faces with 2 Tl, edges with 2 Tb and 2 W, and corners with 2 Tl and 6 W. Through its 6 O, W shares edges with 4 Tl, 1 Tb and 1 W, and corners with 3 Tb and 2 W (W–O–W 135°).", "The formation energy is relative to hcp Tl, hcp Tb (taken without spin, though weak 5d moments would lower that metal by about 20 meV per atom in r²SCAN with 4f frozen), bcc W and O₂ molecules.", "No moments survive from a start with parallel spins.", "The band gap is indirect, from the zone-boundary point k = (0, 1, 0) to a point near k = (1, 0, −0.22). At their nearest, the two edges' k-points lie 0.24 Å⁻¹ apart. The least direct gap lies at a point near k = (0.01, 1, −0.15). Here k is in the reciprocal axes of the conventional cell.", "In VASP's r²SCAN, the gap with spin–orbit coupling is 3.47 eV, against 3.53 eV without it."]}, "run_times": {"relaxation_and_ground_state": ["The learned potential PET-OMat, first guess at the structure, which DFT may not use (24 atoms): 17 s on 4 vCPUs (AMD EPYC).", "Our DFT code, r²SCAN single point, 2 runs (24 atoms, 3×3×3 k-mesh, spin-polarised): 20 to 22 s each on 4 vCPUs (Intel Xeon).", "Our DFT code, r²SCAN single point (24 atoms, 5×5×5 k-mesh): 14 s on 16 vCPUs (Intel Xeon).", "Our DFT code, r²SCAN relaxation, 2 runs (24 atoms, 3×3×3 k-mesh, 8 steps): 6 to 11 s each on 16 vCPUs (AMD EPYC).", "Our DFT code, r²SCAN single point with band energies (24 atoms, 3×3×3 k-mesh, bands at 77 k-points): 20 s on 16 vCPUs (Intel Xeon).", "Our DFT code, r²SCAN single point with band energies (24 atoms, 3×3×3 k-mesh, bands at 16 k-points): 20 s on 4 vCPUs (Intel Xeon)."]}}